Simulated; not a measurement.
{"formula": "In3Al2F9", "space_group": "R-3c", "property": "orbital make-up of the electronic states", "method": {"name": "r²SCAN, with Löwdin's projections of the states", "program": "our DFT code", "known_error": "In our tests on 61 crystals, our DFT code and VASP agreed within 0.05 eV on a centre and 1 point on a share nine times in ten, but another choice of orbitals often changes a share by 10 to 60% of itself, and typically moves a centre by 0.1 eV, or by 0.3 for an early metal's d and 0.7 for a metal's p."}, "notes": ["Our DFT code projects the states on free atoms' orbitals, made orthogonal by Löwdin's method, and our own script averages over energy, so counts and shares are approximate.", "A shell's centre is the mean energy of the middle 80% of its filled states, over all its element's atoms, and its marks are the means around their 10% and 90% points. Its count includes its share of the bonds, so a formally empty shell has one too.", "What a shell has below the lowest energy that is counted, as in the 2s bands of N, O and F, is left out, so its count can be short.", "Energies are from the valence-band top, and states are counted down to −12 eV, or −17 for In 5s. A shell may have gaps between its marks, so its centre is a mean and needn't be a level. Weight in a distant band can pull a mark far out, and the centre too.", "The shares of the highest filled and the lowest empty state are means over any states that are degenerate with them. Those within 0.3 eV can differ, since a flatter band nearby can outweigh that state.", "The rest of the states lies in shells that aren't named, such as most elements' outer s, or in no orbital, as between the atoms.", "These states are calculated without spin–orbit coupling, which would split In 5p.", "The remaining notes are on the crystal's structure and ground state.", "The gap of a halide in r²SCAN is typically 25 to 35% too narrow, by our tests."], "structure": {"cell": {"a": 10.413, "c": 14.195}, "sites": [["In", "18e", 0.3764, 0, 0.25], ["Al", "12c", 0, 0, 0.1564], ["F", "18e", 0.8693, 0, 0.25], ["F", "36f", 0.0105, 0.1516, 0.096]], "relaxed_in": "r²SCAN", "starting_structure": "a calculated one from the Alexandria database"}, "values": {"filled_shells": {"In 5s": {"electrons_per_atom": 1.8, "centre_eV": -0.96, "lower_mark_eV": -4.9, "upper_mark_eV": -0.1}, "In 5p": {"electrons_per_atom": 0.4, "centre_eV": -3.7, "lower_mark_eV": -5.7, "upper_mark_eV": -0.3}, "Al 3p": {"electrons_per_atom": 0.5, "centre_eV": -5.33, "lower_mark_eV": -6.2, "upper_mark_eV": -2.8}, "F 2p": {"electrons_per_atom": 5.6, "centre_eV": -4.18, "lower_mark_eV": -6.1, "upper_mark_eV": -2.9}}, "shares_within_0.3_eV_of_the_valence_band_top_percent": {"In 5s": 75, "F 2p": 19, "In 5p": 4, "Al 3p": 1, "the rest": 1}, "shares_within_0.3_eV_of_the_conduction_band_bottom_percent": {"In 5p": 83, "F 2p": 7, "Al 3p": 1, "In 5s": 1, "the rest": 7}, "shares_of_the_highest_filled_state_percent": {"In 5s": 72, "F 2p": 22, "In 5p": 5, "Al 3p": 1}, "shares_of_the_lowest_empty_state_percent": {"In 5p": 84, "F 2p": 3, "the rest": 13}}, "ground_state": {"method": "r²SCAN", "program": "our DFT code", "energy_above_hull_meV_per_atom": 95, "magnetic_order": "none"}, "run_times": {"this_property": ["Our DFT code, r²SCAN single point with density of states (28 atoms, 4×4×4 k-mesh, 8×8×8 k-mesh for the density of states): 34 s on 16 vCPUs (AMD EPYC)."]}}